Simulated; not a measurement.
{"formula": "ScTi2Pd3", "space_group": "Cmmm", "property": "relaxed structure and formation energy", "method": {"name": "r²SCAN", "program": "dft", "known_error": "On alloys and other crystals with few anions or none in our tests, it missed measured formation enthalpies by 0.05 eV per atom and volumes by 1.5% on average. Its competing phases and elements may have used any of our builds. Put on one zero, their energies agreed within 0.13 meV per atom in nine of ten, but about one magnetic run in fifty ended in another state."}, "notes": ["A learned potential took the relaxation's first steps, and DFT finished it. No distortion of lower symmetry was looked for, except any that an order of spins or orbitals brings, so the crystal may be unstable against one.", "The hull is built from a list of measured and predicted phases of these elements, in the same method. Most of those were relaxed by a learned potential and then loosely by DFT, which in a few left the potential's cell as it was.", "In our tests the cohesive energies of 22 transition metals missed by 0.4 eV per atom on average, and a compound carries its elements' errors in proportion.", "The states at the Fermi level are averaged over about 0.1 eV.", "A label such as Ti1 counts that element's sites, in the structure's order.", "The formation energy is relative to hcp Sc (ferromagnetic in r²SCAN, unlike the real metal; the moments lower that metal by about 40 meV per Sc atom), ω-Ti (lower in r²SCAN than its usual form) and fcc Pd (ferromagnetic in r²SCAN, unlike the real metal; the moments lower that metal by about 10 meV per Pd atom).", "Our list of phases has no other structure of this formula, so none was compared.", "r²SCAN can give a metal moments that are too large, or that the real one lacks, and can choose the wrong order."], "values": {"formation_energy_eV_per_atom": -0.611, "energy_above_hull_meV_per_atom": 71, "cohesive_energy_eV_per_atom": 4.89, "band_gap_eV": 0.0, "states_at_fermi_level_per_eV_per_atom": 0.82, "unenhanced_sommerfeld_coefficient_mJ_per_K2_per_mol_of_atoms": 1.93, "density_g_per_cm3": 7.71, "volume_Å3_per_atom": 16.52, "magnetic_order": "ferrimagnetic", "kind_of_order_is_decided_in_this_method": true, "net_moment_μB_per_formula_unit": 0.23, "dimensions_of_bonding": 3, "is_polar": false, "nearest_neighbours_Å": {"Ti–Pd": 2.64, "Sc–Pd": 2.83}, "neighbours": {"Sc": "8 Pd (4 at 2.83, 2 at 2.87 and 2 at 2.99 Å), 4 Ti (2 at 3.04 and 2 at 3.44 Å) and 2 Sc at 3.24 Å", "Ti1": "8 Pd (4 at 2.76 and 4 at 2.93 Å), 4 Sc at 3.04 Å and 2 Ti at 3.43 Å", "Ti2": "8 Pd (4 at 2.64 and 4 at 2.67 Å) and 6 Ti (4 at 3.18 and 2 at 3.43 Å)", "Ti3": "8 Pd (2 at 2.73 and 6 at 2.74 Å), 4 Ti (2 at 2.96 and 2 at 3.18 Å) and 2 Sc at 3.44 Å", "Pd1": "6 Ti (2 at 2.64, 2 at 2.73 and 2 at 2.93 Å), 2 Sc at 2.87 Å and 5 Pd (1 at 2.96 and 4 at 3.04 Å)", "Pd2": "5 Ti (1 at 2.67, 3 at 2.74 and 1 at 2.76 Å), 3 Sc (2 at 2.83 and 1 at 2.99 Å) and 5 Pd (2 at 3.04, 2 at 3.25 and 1 at 3.28 Å)"}, "lowest_mixture_of_other_formulas": [{"formula": "Sc3Pd5", "space_group": "Cmcm", "share_of_atoms": 0.444, "formation_energy_eV_per_atom": -0.917, "structure_is_from": "OQMD"}, {"formula": "Ti2Pd", "space_group": "I4/mmm", "share_of_atoms": 0.333, "formation_energy_eV_per_atom": -0.453, "structure_is_from": "the Materials Project"}, {"formula": "TiPd", "space_group": "P31m", "share_of_atoms": 0.222, "formation_energy_eV_per_atom": -0.555, "structure_is_by_analogy": true}], "energy_above_that_mixture_meV_per_atom": 71}, "structure": {"cell": {"a": 4.38, "b": 13.194, "c": 6.86}, "sites": [["Sc", "4i", 0, 0.3406, 0], ["Ti", "2a", 0, 0, 0], ["Ti", "2d", 0, 0, 0.5], ["Ti", "4j", 0, 0.3257, 0.5], ["Pd", "4l", 0, 0.5, 0.2845], ["Pd", "8n", 0, 0.1592, 0.2609]], "relaxed_in": "r²SCAN", "before_relaxation": {"source": "a calculated one from the Alexandria database", "space_group": "Cmmm", "cell": {"a": 4.431, "b": 13.252, "c": 6.84}, "sites": [["Sc", "4i", 0, 0.339, 0], ["Ti", "2a", 0, 0, 0], ["Ti", "2d", 0, 0, 0.5], ["Ti", "4j", 0, 0.3288, 0.5], ["Pd", "4l", 0, 0.5, 0.2783], ["Pd", "8n", 0, 0.1607, 0.2626]]}}, "run_times": {"relaxation_and_ground_state": ["The learned potential PET-MAD, first guess at the structure, which DFT may not use (12 atoms): 13 s on 4 vCPUs (AMD EPYC).", "r²SCAN single point, 6 runs (12 atoms): from 12 s (162 k-points, light settings) to 45 s (162 k-points, spin-polarised, light settings) on 4 vCPUs, summing to 2.4 min.", "r²SCAN single point, 10 runs (spin-polarised): from 12 s (24 atoms, 81 k-points, light settings) to 48 s (24 atoms, 216 k-points) on 16 vCPUs, summing to 4.7 min.", "r²SCAN relaxation, 4 runs (spin-polarised): from 17 s (12 atoms, 192 k-points, 7 steps) to 2.6 min (24 atoms, 216 k-points, 7 steps) on 16 vCPUs (AMD EPYC), summing to 4.3 min.", "r²SCAN single point, 5 runs (spin-polarised): from 42 s (24 atoms, 96 k-points, light settings) to 10 min (24 atoms, 216 k-points) on 16 vCPUs, summing to 15 min.", "r²SCAN relaxation (12 atoms, 432 k-points, spin-polarised, 8 steps): 16 min on 16 vCPUs (AMD EPYC).", "r²SCAN relaxation (24 atoms, 216 k-points, spin-polarised, 11 steps): 39 min on 32 vCPUs (Intel Xeon).", "r²SCAN single point with band energies (12 atoms, 432 k-points, bands at 214 k-points, spin-polarised): 29 s on 16 vCPUs (AMD EPYC).", "Together these used 32 vCPU-hours."]}}